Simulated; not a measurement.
{"formula": "MgAl4S7", "space_group": "Pmn2_1", "property": "band gap under pressure", "method": {"name": "r²SCAN, from cells of slightly less and more volume with the shape and atoms relaxed, at 0 K", "program": "dft", "known_error": "In our tests of r²SCAN on nine mostly stiff crystals without moments, the gap's dE/d ln V was on average 1.0 eV from the measured one and its dE/dP 7 meV per GPa, though a soft crystal's error per GPa can be many times that."}, "notes": ["The remaining notes are on the crystal's structure and ground state.", "The gap in r²SCAN is typically 20 to 30% too narrow, by our tests."], "caution": "Some of these results are doubtful; see the notes after them.", "structure": {"cell": {"a": 15.02, "b": 6.208, "c": 6.127}, "sites": [["Mg", "2a", 0, 0.0545, 0], ["Al", "4b", 0.1195, 0.6416, 0.1253], ["Al", "4b", 0.2465, 0.8507, 0.637], ["S", "2a", 0, 0.7845, 0.2869], ["S", "4b", 0.1146, 0.7602, 0.7809], ["S", "4b", 0.1187, 0.2899, 0.2061], ["S", "4b", 0.2436, 0.8026, 0.2633]], "relaxed_in": "r²SCAN", "starting_structure": "a guess, made by putting other elements into another crystal's structure, and relaxing or resizing it with learned potentials"}, "values": {"gap_slope_with_pressure_meV_per_GPa": -1.3, "gap_slope_with_log_volume_eV": 0.03, "least_direct_gap_slope_with_log_volume_eV": 0.13, "hydrostatic_bulk_modulus_GPa": 26.8}, "ground_state": {"method": "r²SCAN", "program": "dft", "energy_above_hull_meV_per_atom": 83, "band_gap_eV": 3.58, "magnetic_order": "none"}, "notes_on_the_results": {"notes": ["With 2% less and more volume (steps of 0.02 in ln V), and the shape and atoms relaxed, the pressure changes by +0.56 and −0.51 GPa, which is a bulk modulus of 26.8 GPa. Each 1% of volume changes a by 0.25%, b by 0.36% and c by 0.39%.", "The r²SCAN gap changes by −3 meV when squeezed and by −2 meV when stretched, so dE/d ln V is 0.03 eV and dE/dP is −1.3 meV per GPa. The two sides differ, so that slope is rough.", "The least direct gap changes by −5 meV when squeezed and by +1 meV when stretched, so its dE/d ln V is 0.13 eV and its dE/dP is −5.0 meV per GPa. The two sides differ, so that slope is rough.", "A slope of under 1 eV in the volume is within the method's error, so even its sign is unsure."]}, "run_times": {"this_property": ["r²SCAN relaxation in a fixed cell, 6 runs (24 atoms, 72 k-points): from 15 s (1 step) to 48 s (6 steps) on 16 vCPUs (AMD EPYC), summing to 3.4 min.", "r²SCAN single point with band energies, 3 runs (24 atoms, 18 k-points, bands at 28 k-points): 9 to 14 s each on 16 vCPUs (AMD EPYC), summing to 35 s.", "Together these used 63 vCPU-minutes."]}}